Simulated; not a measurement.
{"formula": "CoCO3", "space_group": "Cmcm", "property": "band gap and magnetic moments under pressure", "method": {"name": "r²SCAN+U (U = 2.3 eV on Co), from cells of slightly less and more volume with the shape and atoms relaxed, at 0 K", "program": "dft", "known_error": "In our tests of r²SCAN on nine mostly stiff crystals without moments, the gap's dE/d ln V was on average 1.0 eV from the measured one and its dE/dP 7 meV per GPa, though a soft crystal's error per GPa can be many times that, and those tests say nothing of a magnet's slopes."}, "notes": ["The remaining notes are on the crystal's structure and ground state.", "In our tests on oxides, the gap in r²SCAN with a U missed measured ones by 0.5 eV on average, and was about as often too wide as too narrow.", "r²SCAN+U can choose the wrong magnetic order, or give one to a crystal that really has none."], "caution": "Some of these results are doubtful; see the notes after them.", "structure": {"cell": {"a": 3.233, "b": 8.158, "c": 7.419}, "sites": [["Co", "4a", 0, 0, 0], ["C", "4c", 0, 0.2849, 0.25], ["O", "4c", 0, 0.1285, 0.25], ["O", "8f", 0, 0.3631, 0.099]], "relaxed_in": "r²SCAN+U (U = 2.3 eV on Co)", "starting_structure": "a calculated one from the Alexandria database"}, "values": {"gap_slope_with_pressure_meV_per_GPa": -0.9, "gap_slope_with_log_volume_eV": 0.1, "least_direct_gap_slope_with_log_volume_eV": 0.01, "log_moment_slope_with_log_volume": 0.05, "hydrostatic_bulk_modulus_GPa": 116}, "measured": ["Measured on CoCO3 (calcite structure, R-3c): bulk modulus 125 GPa (powder, 300 K, high-pressure energy-dispersive XRD)."], "ground_state": {"method": "r²SCAN+U", "program": "dft", "energy_above_hull_meV_per_atom": 41, "band_gap_eV": 3.5, "magnetic_order": "antiferromagnetic"}, "notes_on_the_results": {"notes": ["With 2% less and more volume (steps of 0.02 in ln V), and the shape and atoms relaxed, in the same magnetic order, the pressure changes by +2.43 and −2.23 GPa, which is a bulk modulus of 116 GPa. Each 1% of volume changes a by 0.52%, b by 0.18% and c by 0.30%.", "The r²SCAN+U gap changes by −5 meV when squeezed and by −1 meV when stretched, so dE/d ln V is 0.10 eV and dE/dP is −0.9 meV per GPa. The two sides differ, so that slope is rough.", "The least direct gap changes by −3 meV when squeezed and by −3 meV when stretched, so its dE/d ln V is 0.01 eV and its dE/dP is −0.1 meV per GPa. The two sides differ, so that slope is rough.", "The integral of the spin density's size, which is 0.59 μB per atom, changes by −0.10% when squeezed and by +0.10% when stretched, so d ln m/d ln V is 0.05.", "A slope of under 1 eV in the volume is within the method's error, so even its sign is unsure.", "The remaining notes are on the crystal's structure and ground state.", "The crystal lies 41 meV per atom above another structure of this formula, a measured one (COD 9007713) in space group R-3c."]}, "run_times": {"this_property": ["r²SCAN+U relaxation in a fixed cell, 6 runs (10 atoms, 432 k-points, spin-polarised): from 15 s (1 step) to 49 s (4 steps) on 16 vCPUs (Intel Xeon), summing to 2.9 min.", "r²SCAN+U single point with band energies, 3 runs (10 atoms, 432 k-points, bands at 65 k-points, spin-polarised): 12 to 18 s each on 16 vCPUs (Intel Xeon), summing to 47 s.", "Together these used 59 vCPU-minutes."]}}